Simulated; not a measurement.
{"formula": "V4Zn5", "space_group": "I4/mmm", "property": "barrier to an atom's migration", "of": {"atom": "Zn", "mechanism": "interstitial", "path": "the easiest"}, "method": {"name": "r²SCAN in a supercell, on paths from nudged elastic bands in the learned potential PET-OMat", "program": "The DFT code, with UPET 0.3.1 and ASE 3.30 for the paths", "known_error": "For self-interstitials in our tests, plain r²SCAN was within 0.06 eV of the measured barrier in four pure metals, and 0.8 eV above it in platinum."}, "notes": ["The barrier is the least energy, above the lowest form of one isolated interstitial, at which the hops that were found join into an endless path. The energy to make the interstitial, its binding to other defects, and zero-point motion are left out.", "The supercell has 45 atoms and repeats every 8.7 Å, with the crystal's lattice held. The interstitial is neutral, since the crystal is a metal.", "The potential's own figures, the hops' lengths and the size corrections come from structures that the learned potential PET-OMat relaxed and DFT didn't. The potential was trained on PBE.", "Each energy has its own size correction, for the strain between the defect and its periodic copies, which the potential finds in a cell of 225 atoms.", "An element's sites are numbered in the order in which the structure lists them.", "The search follows a limited number of forms and hops, and can miss a lower path.", "Fixed settings of the search for hops, unless a run says otherwise: BFGS relaxes the defect's forms to 0.015 eV/Å or for 150 steps, whichever comes first. Each hop is first relaxed halfway along, in up to 5 of the roomiest ways past the atoms in between. Only hops that may bear on a barrier, and a few more, get a band, by one of those ways. Another way gets one only if its middle lies below that band's top, so a lower way can be missed. A band starts with 5 to 9 images between its ends, and has springs of 1 eV/Å² and the improved tangent. FIRE moves it to 0.3 eV/Å or for 25 steps, and then, with its top image climbing and looser limits for the others, to 0.04 eV/Å or for 80 steps. A band that passes a resting place is split there. A top image that hasn't settled is then moved on its own, by BFGS. A hop is given up if its ends relax to other places, if over 0.12 eV/Å is left on its top image, or if an atom jumps over 2.2 Å between images. In a larger cell BFGS relaxes each form and saddle to 0.01 eV/Å or for 110 steps, with a saddle kept from moving along its unstable mode, or along its band if none is found. It counts as lost there if its fastest atom's distance to one of its 4 nearest neighbours changes by over 0.3 Å. Any band still running 120 minutes into the search is stopped, and so is any relaxation at 180 minutes.", "Fixed settings of the denser bands in PET-OMat: up to 12 hops that still have no saddle, and may decide the easiest path or the barrier that was asked for, get such bands from two starts, and keep the lower. Those have 7 to 35 images between their ends, whatever number the run has set, and springs of 5 eV/Å². FIRE moves them whole for up to 250 steps, and only then do their top images climb, by BFGS. They are given up 220 minutes into the search, and in this potential the search's other two limits on time are 180 minutes longer than usual.", "Fixed settings of DFT's correction of a hop: it takes up to 10 quasi-Newton steps, which start from the potential's force constants and move no atom over 0.2 Å. They end once the next is predicted to change the energy by under 0.02 eV, or 0.06 after the last that is allowed, and that change is added. A saddle whose first forces reach 0.15 eV/Å (rms) is also tested by a step off it, if any step is left."], "caution": "Some of these results are doubtful; see the notes after them.", "structure": {"cell": {"a": 8.727, "c": 3.244}, "sites": [["V", "8i", 0.3421, 0, 0], ["Zn", "2a", 0, 0, 0], ["Zn", "8h", 0.3304, 0.3304, 0]], "relaxed_in": "r²SCAN", "starting_structure": "a calculated one from the Materials Project"}, "values": {"barrier_eV": 0.03, "path_crosses_the_crystal": "along c", "hops_calculated_in_DFT": [{"between": "form B and form A", "length_Å": 1.03, "saddle_above_the_lowest_form_eV": 0.03}], "energy_above_the_lowest_form_eV": {"form B": 0.0, "form A": 0.03}, "size_correction_in_the_barrier_eV": 0.0, "by_the_learned_potential_alone": {"barrier_eV": 0.0, "energies_along_the_limiting_hop_without_size_correction_eV": [0.03, 0.03, 0.02, 0.01, 0.01, 0.01, 0.0]}}, "ground_state": {"method": "r²SCAN", "program": "dft", "energy_above_hull_meV_per_atom": 39, "magnetic_order": "antiferromagnetic"}, "notes_on_the_results": {"notes": ["As the potential relaxes it, without DFT, the interstitial can rest in several forms. Form A is at (0.03, 0.03, 0.50), with 6 Zn at 2.26 to 2.54 Å and 8 V at 3.13 to 3.65 Å. Form B, which is as low, is a pair of Zn atoms 2.21 Å apart, in place of one on a site of Zn1. Form C, which is 0.72 eV higher, is a pair of Zn atoms 2.18 Å apart, in place of one on a site of Zn1.", "The limiting hop runs uphill nearly all the way, so the barrier is the interstitial's own energy at its upper end, from which it has next to no barrier against falling back. As the potential relaxes it, form A has equivalent places 0.7 Å apart, which the search counts as one. No saddle was sought for the step between them, so if the path needs that step, the barrier may be higher.", "In the potential the limiting hop only rises, with no saddle, so its top is the interstitial at its upper end.", "The supercell's net moment is 0.0 μB with the interstitial at rest, and 0.0 at the saddle. Each was started from one pattern of spins, and other states of the spins or orbitals, which weren't searched, could shift the barrier.", "On the potential's interstitial and saddle, r²SCAN found forces of 0.09 eV/Å (rms). Relaxing them in r²SCAN moved atoms by up to 0.14 Å. That took 1 step for the interstitial and 1 step for the saddle.", "Of 30 candidate hops, the potential has a finished band for 23. The search dropped 4 of the 30 beforehand, for lying over about 5 eV halfway or for sliding to another resting place. With no correction for the cell's size, it has the limiting hop's top at 0.03 eV. The lowest hops that this calculation left to the potential are one from form A to form C, in which 2 atoms move together, by 1.98 and 1.08 Å, with its top at 0.72 eV; one from form B to form C, in which 4 atoms move together, by 4.04, 2.84, 1.08 and 1.03 Å, at 1.00 eV; one from form B to form A, in which 3 atoms move together, by 4.06, 1.95 and 1.03 Å, at 1.01 eV. Those with no finished band include one from form B to form C, in which the interstitial only turns in place, 2 atoms moving by 1.47 and 1.37 Å, whose roughly relaxed middle lies at 0.33 eV (though its saddle is probably over 0.72).", "No barrier is given for all three directions, since the search in the learned potential failed to reach the saddle of a hop that may decide the barrier.", "To the potential this lattice is squeezed, with a mean pressure of 3.4 GPa, which can shift its own values. PET-OMat takes no spins as input, and learned mostly from parallel ones.", "In the supercell the potential has 0.03 eV for the saddle that limits its own easiest path, and on the same structures, with no atom moved, a second potential, MACE-MPA-0, has −0.01 eV.", "The remaining notes are on the crystal's structure and ground state.", "DFT often gives a metal weak moments that the real one lacks, so this one's may not be real."]}, "run_times": {"this_property": ["The learned potential PET-OMat, relaxations and nudged elastic bands for an interstitial's hops, then single points of the smaller cell in MACE-MPA-0 (46 atoms, at least 23 paths, minima and saddles relaxed again with 226 atoms): 98 min on 16 vCPUs (AMD EPYC).", "The learned potential PET-OMat, finite-difference Hessian to precondition DFT's steps, 3 runs (46 atoms): 28 to 29 s each on 4 vCPUs (AMD EPYC), summing to 86 s.", "r²SCAN single point, 6 runs (46 atoms, 5×5×5 k-mesh, spin-polarised): 2.6 to 5.2 min each on 16 vCPUs (AMD EPYC), summing to 25 min.", "Together these used 33 vCPU-hours."]}}